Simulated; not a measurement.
{"formula": "Rb4OIBr", "space_group": "Cmcm", "property": "effective masses", "method": {"name": "r²SCAN+rVV10 without spin–orbit coupling or phonons, as the bare bands' conductivity masses, averaged over each edge's carriers at 300 K", "program": "The DFT code and BoltzTraP2 26.3.1"}, "notes": ["A carrier's mass is the harmonic mean over directions.", "The distance to the next band is the least at one k-point, among the states within 0.1 eV of the edge.", "Values are capped at 50 mₑ. A heavier mass is only rough, and the interpolation's noise can make it far too light."], "caution": "Some of these results are doubtful; see the notes after them.", "structure": {"cell": {"a": 7.681, "b": 17.624, "c": 7.69}, "sites": [["Rb", "4c", 0, 0.0939, 0.25], ["Rb", "4c", 0, 0.3973, 0.25], ["Rb", "8d", 0.25, 0.25, 0], ["O", "4c", 0, 0.2463, 0.25], ["I", "4c", 0, 0.6026, 0.25], ["Br", "4c", 0, 0.8888, 0.25]], "relaxed_in": "r²SCAN+rVV10", "starting_structure": "a calculated one from the Alexandria database"}, "values": {"electron_mass_mₑ": 0.39, "electron_masses_by_direction_mₑ": {"along a": 0.37, "along c": 0.37, "along b": 0.43}, "electron_density_of_states_mass_mₑ": 0.38, "effective_density_of_conduction_states_at_300_K_per_cm3": 5.9e+18, "conduction_bottom_at": "Γ", "distance_to_the_next_conduction_band_eV": 1.28, "hole_mass_mₑ": 1.5, "hole_masses_by_direction_mₑ": {"along a": 0.97, "along c": 1.0, "along b": "over 50"}, "hole_density_of_states_mass_mₑ": 5.8, "effective_density_of_valence_states_at_300_K_per_cm3": 3.5e+20, "valence_top_at": "Γ", "distance_to_the_next_valence_band_eV": 0.0}, "ground_state": {"method": "r²SCAN+rVV10", "program": "dft", "energy_above_hull_meV_per_atom": 16, "magnetic_order": "none"}, "notes_on_the_results": {"notes": ["Holes, whose edge lies at Γ: 0.97 mₑ along a, 1.01 along c and 460 along b, with a harmonic mean of 1.48. Their density-of-states mass, with all bands and valleys, is 5.83 mₑ. Two bands meet at the edge, to within 5 meV.", "The gap of these bands, 1.01 eV, is well under HSE06's with spin–orbit coupling, 1.87, so their edges may be other states than the real ones, or have other shapes.", "The remaining notes are on the crystal's structure and ground state.", "At its size, the gap in r²SCAN+rVV10 is typically 20 to 40% too narrow, by our tests, and can be under half the real one."], "on_the_method": {"known_error": "These bands' gap is far from HSE06's, which our tests don't cover, and a light band's mass can then be off by a factor of two or more."}}, "run_times": {"this_property": ["r²SCAN+rVV10 single point with band energies, 6 runs (14 atoms, 3×3×3 k-mesh): from 9 s (bands at 27 k-points) to 48 s (bands at 256 k-points) on 16 vCPUs (Intel Xeon), summing to 2.8 min.", "BoltzTraP2, band interpolation and Boltzmann transport (14 atoms, 3 bands, 673 irreducible k-points): 10 s on 4 vCPUs (AMD EPYC).", "Together these used 45 vCPU-minutes."]}}